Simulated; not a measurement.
{"formula": "C14H6CaCuN2O8", "space_group": "P2_1/c", "property": "refractive index and optical absorption", "method": {"name": "r²SCAN+rVV10 by independent particles, moved to HSE06's gap, without excitons, local fields, phonons or spin–orbit coupling", "program": "dft", "known_error": "We have no test on magnets, and in our tests on 54 other crystals with direct gaps over 1.2 eV, it missed the refractive index measured below the gap by 3% on average."}, "notes": ["In a magnet one shift for all transitions is crude, and those within an ion's own shell, which colour many such crystals, are missing. Local fields, which are strong in a molecule or a molecular ion, would lower the index most along its bonds, and can halve the birefringence, though they hardly changed a carbonate's.", "The onsets share the error of HSE06's gap. In our tests on nine magnetic oxides of copper, HSE06's gap was always wider than the measured one, by 1.4 eV on average.", "Coordinates of k are in the reciprocal axes of the conventional cell.", "The remaining notes are on the crystal's structure and ground state.", "r²SCAN binds monovalent Cu in oxides too weakly against divalent Cu and the metal, by about 0.1 eV for each Cu atom in our test against measurement. So it makes Cu₂O unstable against CuO and Cu, though the real one is stable.", "Without a U, the gap in r²SCAN+rVV10 of a compound with moments on an open d shell can be several times too narrow.", "r²SCAN+rVV10 can choose the wrong magnetic order, or give one to a crystal that really has none."], "caution": "The crystal's structure or ground state is in some doubt; see the notes after the results.", "values": {"refractive_index_at_long_wavelengths": 1.78, "electronic_permittivity": 3.18, "refractive_index_at_589_nm": 1.83, "refractive_index_at_589_nm_by_polarisation": {"at 49° from c": 1.51, "along b": 1.95, "at 34° from a": 1.98}, "birefringence_at_long_wavelengths": 0.427, "birefringence_at_589_nm": 0.466, "abbe_number": 25, "onset_of_direct_absorption_at_1_per_μm_eV": 3.98, "onset_above_band_gap_eV": 0.27, "onset_of_direct_absorption_at_10_per_μm_eV": 4.91, "direct_absorption_at_589_nm_per_μm": 0, "efficiency_of_an_ideal_solar_cell_0.5_μm_thick_by_direct_absorption_percent": 0.1}, "structure": {"cell": {"a": 4.845, "b": 15.169, "c": 9.469, "beta": 105.25}, "sites": [["Ca", "2a", 0, 0, 0], ["Cu", "2d", 0.5, 0, 0.5], ["C", "4e", 0.1515, 0.0199, 0.6792], ["C", "4e", 0.1823, 0.1856, 0.7264], ["C", "4e", 0.2598, 0.1109, 0.6622], ["C", "4e", 0.2806, 0.2331, 0.192], ["C", "4e", 0.4404, 0.642, 0.4456], ["C", "4e", 0.4605, 0.2294, 0.0991], ["C", "4e", 0.4645, 0.6923, 0.9574], ["O", "4e", 0.0268, 0.5089, 0.7489], ["O", "4e", 0.2285, 0.6411, 0.499], ["O", "4e", 0.2431, 0.5414, 0.1114], ["O", "4e", 0.4176, 0.0762, 0.0735], ["N", "4e", 0.4327, 0.1151, 0.5722], ["H", "4e", 0.0432, 0.1795, 0.7989], ["H", "4e", 0.2181, 0.1721, 0.2346], ["H", "4e", 0.3246, 0.6915, 0.0297]], "relaxed_in": "r²SCAN+rVV10", "starting_structure": "a measured one from the Crystallography Open Database"}, "ground_state": {"method": "r²SCAN+rVV10", "program": "dft", "energy_above_hull_meV_per_atom": 191, "magnetic_order": "ferromagnetic", "kind_of_order_is_decided_in_this_method": false}, "notes_on_the_results": {"notes": ["Every transition is moved up by 1.59 eV, which makes the least direct gap 3.79 eV, as in HSE06. The band gap in HSE06 is 3.71 eV, and without phonons nothing is absorbed between the two.", "The transition across r²SCAN+rVV10's least direct gap, at a point near k = (0, 0, 0.17), is forbidden or nearly so: its Kane energy 2|p|²/m is under 0.01 eV. The first transition at that point whose mean Kane energy is 1 eV or more lies 1.75 eV higher.", "Some polarisation reaches 1 per μm at 3.97 eV, and at 4.72 eV all of them do, a spread of 0.76 eV. The first polarisation lies along b and the last at 48° from c, 90° apart. In between, the strongest absorption falls back to 0.19 per μm, at 4.28 eV.", "Up to 11 eV, the mean ε₂, smoothed by 0.1 eV, has peaks of 4.4 at 5.7 eV and 1.7 at 9.8 eV.", "The remaining notes are on the crystal's structure and ground state.", "The magnetic order is undecided, since the lowest states are too close to rank with confidence."]}, "run_times": {"this_property": ["HSE06 single point with band energies (64 atoms, 12 k-points, bands at 5 k-points, spin-polarised): 61 s on 32 vCPUs (AMD EPYC).", "r²SCAN+rVV10 single point with independent-particle optics (64 atoms, 64 k-points, 319 bands, k·p interpolation between the k-points, spin-polarised): 3.1 min on 16 vCPUs (AMD EPYC).", "r²SCAN+rVV10 single point with independent-particle optics (64 atoms, 64 k-points, 1 k-point for the optics, 94 empty bands, spin-polarised): 3.3 min on 16 vCPUs (AMD EPYC).", "Together these used 2.2 vCPU-hours."]}}